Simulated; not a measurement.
{"formula": "C12H19BiN2O4S", "space_group": "Pc", "property": "electric field gradients and quadrupole couplings", "method": {"name": "r²SCAN+rVV10", "program": "dft", "known_error": "In our tests on 74 crystals, 83 quadrupole couplings of various elements lay typically 10% from the measured ones, and within 25% four times in five, though small ones can be far off."}, "notes": ["The gradients are for atoms at rest. Vzz is the tensor's principal value of largest size. A coupling is the size of eQVzz/h, for the isotope's tabulated quadrupole moment Q (Stone, IAEA, INDC(NDS)-0833, 2021, and for Bi arXiv:2503.19488). A site's number counts its element's sites in the structure's order. The gradients are calculated with harder PAW data than usual, which can change the gradients at elements other than Bi by about a tenth.", "Spin–orbit coupling is left out, which can move the gradients at and beside Bi. In our tests it moved some heavy elements' by next to nothing, and Bi's in Bi₂Se₃ by over half.", "Our tests had no ²H, and no ¹⁴N in a molecule. Where water or a CH₃, NH₃ or NH₄ group turns, a measured coupling is an average, and can be far smaller.", "The remaining notes are on the crystal's structure and ground state.", "The gap in r²SCAN+rVV10 is typically 20 to 30% too narrow, by our tests.", "With spin–orbit coupling a gap in r²SCAN+rVV10 is usually too narrow, so it needn't be nearer the real one than the gap without."], "caution": "The crystal's structure or ground state is in some doubt; see the notes after the results.", "values": {"sites": {"N1": {"Vzz_1e21_V_per_m2": -7.55, "asymmetry": 0.04, "isotope": "14N", "quadrupole_coupling_size_MHz": 3.73, "highest_NQR_line_MHz": 2.84}, "N2": {"Vzz_1e21_V_per_m2": -7.52, "asymmetry": 0.02, "isotope": "14N", "quadrupole_coupling_size_MHz": 3.72, "highest_NQR_line_MHz": 2.81}, "H1": {"Vzz_1e21_V_per_m2": 2.61, "asymmetry": 0.07, "isotope": "2H", "quadrupole_coupling_size_MHz": 0.181, "highest_NQR_line_MHz": 0.138}, "H2": {"Vzz_1e21_V_per_m2": 2.6, "asymmetry": 0.07, "isotope": "2H", "quadrupole_coupling_size_MHz": 0.179, "highest_NQR_line_MHz": 0.138}, "H3": {"Vzz_1e21_V_per_m2": 2.67, "asymmetry": 0.07, "isotope": "2H", "quadrupole_coupling_size_MHz": 0.184, "highest_NQR_line_MHz": 0.142}, "H4": {"Vzz_1e21_V_per_m2": 2.64, "asymmetry": 0.07, "isotope": "2H", "quadrupole_coupling_size_MHz": 0.183, "highest_NQR_line_MHz": 0.14}, "H5": {"Vzz_1e21_V_per_m2": 2.67, "asymmetry": 0.09, "isotope": "2H", "quadrupole_coupling_size_MHz": 0.185, "highest_NQR_line_MHz": 0.143}, "H6": {"Vzz_1e21_V_per_m2": 2.56, "asymmetry": 0.07, "isotope": "2H", "quadrupole_coupling_size_MHz": 0.177, "highest_NQR_line_MHz": 0.136}, "H7": {"Vzz_1e21_V_per_m2": 2.54, "asymmetry": 0.07, "isotope": "2H", "quadrupole_coupling_size_MHz": 0.175, "highest_NQR_line_MHz": 0.135}, "H8": {"Vzz_1e21_V_per_m2": 2.63, "asymmetry": 0.08, "isotope": "2H", "quadrupole_coupling_size_MHz": 0.182, "highest_NQR_line_MHz": 0.14}, "H9": {"Vzz_1e21_V_per_m2": 2.58, "asymmetry": 0.09, "isotope": "2H", "quadrupole_coupling_size_MHz": 0.178, "highest_NQR_line_MHz": 0.138}, "H10": {"Vzz_1e21_V_per_m2": 2.61, "asymmetry": 0.06, "isotope": "2H", "quadrupole_coupling_size_MHz": 0.18, "highest_NQR_line_MHz": 0.138}, "H11": {"Vzz_1e21_V_per_m2": 2.55, "asymmetry": 0.07, "isotope": "2H", "quadrupole_coupling_size_MHz": 0.176, "highest_NQR_line_MHz": 0.135}, "H12": {"Vzz_1e21_V_per_m2": 2.63, "asymmetry": 0.08, "isotope": "2H", "quadrupole_coupling_size_MHz": 0.182, "highest_NQR_line_MHz": 0.14}, "H13": {"Vzz_1e21_V_per_m2": 2.67, "asymmetry": 0.07, "isotope": "2H", "quadrupole_coupling_size_MHz": 0.185, "highest_NQR_line_MHz": 0.142}, "H14": {"Vzz_1e21_V_per_m2": 2.8, "asymmetry": 0.06, "isotope": "2H", "quadrupole_coupling_size_MHz": 0.194, "highest_NQR_line_MHz": 0.148}, "H15": {"Vzz_1e21_V_per_m2": 2.47, "asymmetry": 0.06, "isotope": "2H", "quadrupole_coupling_size_MHz": 0.17, "highest_NQR_line_MHz": 0.13}, "H16": {"Vzz_1e21_V_per_m2": 2.58, "asymmetry": 0.08, "isotope": "2H", "quadrupole_coupling_size_MHz": 0.178, "highest_NQR_line_MHz": 0.137}, "H17": {"Vzz_1e21_V_per_m2": 2.62, "asymmetry": 0.07, "isotope": "2H", "quadrupole_coupling_size_MHz": 0.181, "highest_NQR_line_MHz": 0.139}, "H18": {"Vzz_1e21_V_per_m2": 2.59, "asymmetry": 0.07, "isotope": "2H", "quadrupole_coupling_size_MHz": 0.179, "highest_NQR_line_MHz": 0.137}, "H19": {"Vzz_1e21_V_per_m2": 2.69, "asymmetry": 0.07, "isotope": "2H", "quadrupole_coupling_size_MHz": 0.186, "highest_NQR_line_MHz": 0.143}, "Bi": {"Vzz_1e21_V_per_m2": -151, "asymmetry": 0.23, "Vzz_axis": "towards a neighbouring C", "isotope": "209Bi", "quadrupole_coupling_size_MHz": 1541, "highest_NQR_line_MHz": 256}, "C1": {"Vzz_1e21_V_per_m2": 3.03, "asymmetry": 0.19}, "C2": {"Vzz_1e21_V_per_m2": 3.51, "asymmetry": 0.07}, "C3": {"Vzz_1e21_V_per_m2": 3.22, "asymmetry": 0.23}, "C4": {"Vzz_1e21_V_per_m2": 3.38, "asymmetry": 0.39}, "C5": {"Vzz_1e21_V_per_m2": 2.96, "asymmetry": 0.33}, "C6": {"Vzz_1e21_V_per_m2": 3.22, "asymmetry": 0.06}, "C7": {"Vzz_1e21_V_per_m2": 2.87, "asymmetry": 0.15}, "C8": {"Vzz_1e21_V_per_m2": 3.53, "asymmetry": 0.06}, "C9": {"Vzz_1e21_V_per_m2": 3.58, "asymmetry": 0.19}, "C10": {"Vzz_1e21_V_per_m2": 2.87, "asymmetry": 0.35}, "C11": {"Vzz_1e21_V_per_m2": 3.34, "asymmetry": 0.41}, "C12": {"Vzz_1e21_V_per_m2": 3.04, "asymmetry": 0.26}, "O1": {"Vzz_1e21_V_per_m2": 12.9, "asymmetry": 0.36, "isotope": "17O", "quadrupole_coupling_size_MHz": 8.01, "highest_NQR_line_MHz": 2.34}, "O2": {"Vzz_1e21_V_per_m2": 13.0, "asymmetry": 0.38, "isotope": "17O", "quadrupole_coupling_size_MHz": 8.05, "highest_NQR_line_MHz": 2.35}, "O3": {"Vzz_1e21_V_per_m2": 12.6, "asymmetry": 0.13, "isotope": "17O", "quadrupole_coupling_size_MHz": 7.79, "highest_NQR_line_MHz": 2.33}, "O4": {"Vzz_1e21_V_per_m2": 12.5, "asymmetry": 0.05, "isotope": "17O", "quadrupole_coupling_size_MHz": 7.71, "highest_NQR_line_MHz": 2.31}, "S": {"Vzz_1e21_V_per_m2": -3.32, "asymmetry": 0.78, "isotope": "33S", "quadrupole_coupling_size_MHz": 5.58, "highest_NQR_line_MHz": 3.06}}}, "structure": {"cell": {"a": 8.821, "b": 8.447, "c": 11.107, "beta": 106.6}, "sites": [["N", "2a", -0.001, 0.0326, -0.0016], ["N", "2a", 0.4121, 0.3299, 0.7015], ["H", "2a", 0.0152, 0.1958, 0.1439], ["H", "2a", 0.0638, 0.1066, 0.8392], ["H", "2a", 0.0548, 0.4177, 0.279], ["H", "2a", 0.0737, 0.2542, 0.9548], ["H", "2a", 0.3073, 0.4803, 0.5499], ["H", "2a", 0.3245, 0.3116, 0.8564], ["H", "2a", 0.3405, 0.5097, 0.8068], ["H", "2a", 0.4909, 0.3968, 0.5475], ["H", "2a", 0.4836, 0.4448, 0.1543], ["H", "2a", 0.557, 0.1943, 0.8476], ["H", "2a", 0.6263, 0.3919, 0.8383], ["H", "2a", 0.6426, 0.2482, 0.726], ["H", "2a", 0.702, 0.3362, 0.4891], ["H", "2a", 0.7772, 0.4464, 0.1465], ["H", "2a", 0.7757, 0.0767, 0.4145], ["H", "2a", 0.8178, 0.1484, 0.0541], ["H", "2a", 0.8866, 0.1957, 0.8548], ["H", "2a", 0.9354, 0.1386, 0.3576], ["H", "2a", 0.9309, 0.0095, 0.1637], ["Bi", "2a", 0.2734, 0.0894, 0.587], ["C", "2a", 0.0054, 0.1539, 0.9056], ["C", "2a", 0.0219, 0.4875, 0.7105], ["C", "2a", 0.0925, 0.2601, 0.6086], ["C", "2a", 0.1365, 0.3813, 0.6962], ["C", "2a", 0.3068, 0.3889, 0.7744], ["C", "2a", 0.4254, 0.4482, 0.6075], ["C", "2a", 0.5689, 0.2887, 0.7839], ["C", "2a", 0.8233, 0.3499, 0.5468], ["C", "2a", 0.8664, 0.471, 0.6354], ["C", "2a", 0.902, 0.1065, 0.442], ["C", "2a", 0.9377, 0.2426, 0.5339], ["C", "2a", 0.9372, 0.1012, 0.0964], ["O", "2a", 0.2216, 0.2116, 0.3863], ["O", "2a", 0.3017, 0.0241, 0.7972], ["O", "2a", 0.2996, 0.2279, 0.1938], ["O", "2a", 0.4972, 0.175, 0.3956], ["S", "2a", 0.3353, 0.1522, 0.3172]], "relaxed_in": "r²SCAN+rVV10", "starting_structure": "a measured one from the Crystallography Open Database"}, "ground_state": {"method": "r²SCAN+rVV10", "program": "dft", "energy_above_hull_meV_per_atom": 185, "magnetic_order": "none"}, "notes_on_the_results": {"notes": ["By Löwdin's projections, Bi's p orbital along the axis of Vzz holds 0.94 electrons, and the two across it 0.49 each on average. These counts move charge from anions to cations, so they compare only between sites with like neighbours, and to about 0.03 electron. In our tests such counts followed large changes of a gradient, but not always those of about 10%.", "The remaining notes are on the crystal's structure and ground state.", "The crystal's relaxation moved far from the starting structure.", "Its volume ends 5% smaller than in the measured structure from which it began. The calculation leaves out thermal and zero-point expansion."]}, "run_times": {"this_property": ["r²SCAN+rVV10 single point with electric field gradients (78 atoms, 54 k-points, 800 eV cutoff): 2.1 min on 16 vCPUs (AMD EPYC).", "r²SCAN+rVV10 single point (78 atoms, 54 k-points): 1.7 min on 16 vCPUs (AMD EPYC).", "Together these used 61 vCPU-minutes."]}}